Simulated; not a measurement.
{"series": "A free film of monoclinic (P2₁/c) Hf0.5Zr0.5O2 with (111) faces, at its crystal's own lattice, with 4 × (O replaced by 2 F) on each face of the cell", "what_changes": "the thickness", "about": "These values are gathered from the members' own records, and the series may have further members that aren't given here. A pair of members is compared in the methods that have both. The methods disagree on it if two put it in opposite orders, each by more than any stated margin, and it's otherwise too close to tell if one is within that margin. Signs are counted likewise. A percentage is null where the mean size is within the margin. Agreement between methods doesn't show that they're right.", "quantities": [{"quantity": "the mean surface energy of its two faces, against free HF and H2O at 0 K, in J/m²", "methods_and_checks": ["Single points, in VASP unless another code is named, on r²SCAN+rVV10 structures that the learned potential PET-MAD searched, at 0 K with static nuclei. One-shot HSE06 is HSE06's energy and levels on r²SCAN+rVV10's orbitals, without self-consistency. It hasn't been checked against measurements. A search with twice the effort, from another seed, found a lower form, by over 0.02 J/m², in 3 of 34 films with an ending or moved ions that keep their phase. The largest gain was 0.09 J/m², or 8% of their mean surface energy. The records give the forms so found, but a film with no such start may have missed as much."], "members": [{"member": "2 layers", "note": "A film that we count as having left this phase is 0.16 J/m² lower in r²SCAN+rVV10. Any faces with which it leaves its phase are passed over, so its faces needn't be those that it has at other thicknesses.", "r²SCAN+rVV10": -0.768, "r²SCAN": -0.875, "PBEsol": -0.666, "LDA": -0.827, "one-shot HSE06": -0.685, "HSE06": -0.691}, {"member": "3 layers", "note": "It was cut through a plane of cations, which left at least one face grooved or stepped, with its outer plane only partly filled. Its layers here are equal groups of cations in order of their heights as cut, and one may span two planes. It's so thin that our marks say little about its phase. It lies on another cut of the crystal than the one that breaks the fewest bonds, on which it ended higher or left its phase. Like films may lie on either cut, and a difference between them can be mainly due to that. The bare film that its change counts from lies on another cut of the crystal, so that change includes rearranging the film from one cut to the other. Its cut leaves two unlike faces.", "r²SCAN+rVV10": -0.868, "r²SCAN": -1.045, "PBEsol": -0.83, "LDA": -0.883, "one-shot HSE06": -0.949, "HSE06": -0.955}, {"member": "5 layers", "note": "It was cut through a plane of cations, which left at least one face grooved or stepped, with its outer plane only partly filled. Its layers here are equal groups of cations in order of their heights as cut, and one may span two planes. It lies on another cut of the crystal than the one that breaks the fewest bonds, on which it ended higher or left its phase. Like films may lie on either cut, and a difference between them can be mainly due to that. The bare film that its change counts from lies on another cut of the crystal, so that change includes rearranging the film from one cut to the other. Its cut leaves two unlike faces.", "r²SCAN+rVV10": -0.852, "r²SCAN": -1.034, "PBEsol": -0.813, "LDA": -0.866, "one-shot HSE06": -0.926}, {"member": "8 layers", "note": "It was cut through a plane of cations, which left at least one face grooved or stepped, with its outer plane only partly filled. Its layers here are equal groups of cations in order of their heights as cut, and one may span two planes. It lies on another cut of the crystal than the one that breaks the fewest bonds, on which it ended higher or left its phase. Like films may lie on either cut, and a difference between them can be mainly due to that. The bare film that its change counts from lies on another cut of the crystal, so that change includes rearranging the film from one cut to the other. Its cut leaves two unlike faces.", "r²SCAN+rVV10": -0.851, "r²SCAN": -1.035, "PBEsol": -0.814, "LDA": -0.867, "one-shot HSE06": -0.927}], "agreement": {"margin": 0.02, "all methods": {"on_each_member's_sign": {"agree": 4, "disagree": 0}, "on_each_pair's_order": {"agree": 3, "disagree": 0, "too_close_to_tell": 3}}, "r²SCAN against r²SCAN+rVV10": {"on_each_member's_sign": {"agree": 4, "disagree": 0}, "on_each_pair's_order": {"agree": 3, "disagree": 0, "too_close_to_tell": 3}, "mean_difference": -0.162, "mean_absolute_difference_as_percent_of_the_mean_size": 19.5, "mean_absolute_difference_in_changes_between_members_as_percent_of_their_mean_size": 78.4}, "PBEsol against r²SCAN+rVV10": {"on_each_member's_sign": {"agree": 4, "disagree": 0}, "on_each_pair's_order": {"agree": 3, "disagree": 0, "too_close_to_tell": 3}, "mean_difference": 0.054, "mean_absolute_difference_as_percent_of_the_mean_size": 6.5, "mean_absolute_difference_in_changes_between_members_as_percent_of_their_mean_size": 65.1}, "LDA against r²SCAN+rVV10": {"on_each_member's_sign": {"agree": 4, "disagree": 0}, "on_each_pair's_order": {"agree": 3, "disagree": 0, "too_close_to_tell": 3}, "mean_difference": -0.026, "mean_absolute_difference_as_percent_of_the_mean_size": 3.1, "mean_absolute_difference_in_changes_between_members_as_percent_of_their_mean_size": 45.2}, "one-shot HSE06 against r²SCAN+rVV10": {"on_each_member's_sign": {"agree": 4, "disagree": 0}, "on_each_pair's_order": {"agree": 3, "disagree": 0, "too_close_to_tell": 3}, "mean_difference": -0.037, "mean_absolute_difference_as_percent_of_the_mean_size": 9.4, "mean_absolute_difference_in_changes_between_members_as_percent_of_their_mean_size": 164.1}, "HSE06 against r²SCAN+rVV10": {"on_each_member's_sign": {"agree": 2, "disagree": 0}, "on_each_pair's_order": {"agree": 1, "disagree": 0}, "mean_difference": -0.005, "mean_absolute_difference_as_percent_of_the_mean_size": 10.0, "mean_absolute_difference_in_changes_between_members_as_percent_of_their_mean_size": 164.0}}}, {"quantity": "the film's energy over the compound's usual crystal, against free HF and H2O at 0 K, in meV per cation", "methods_and_checks": ["Single points, in VASP unless another code is named, on r²SCAN+rVV10 structures that the learned potential PET-MAD searched, at 0 K with static nuclei. One-shot HSE06 is HSE06's energy and levels on r²SCAN+rVV10's orbitals, without self-consistency. It hasn't been checked against measurements. A search with twice the effort, from another seed, found a lower form, by over 0.02 J/m², in 3 of 34 films with an ending or moved ions that keep their phase. The largest gain was 0.09 J/m², or 8% of their mean surface energy. The records give the forms so found, but a film with no such start may have missed as much."], "members": [{"member": "2 layers", "note": "A film that we count as having left this phase is 0.16 J/m² lower in r²SCAN+rVV10. Any faces with which it leaves its phase are passed over, so its faces needn't be those that it has at other thicknesses.", "r²SCAN+rVV10": -587.0, "r²SCAN": -668.8, "PBEsol": -509.3, "LDA": -631.9, "one-shot HSE06": -523.8, "HSE06": -527.8}, {"member": "3 layers", "note": "It was cut through a plane of cations, which left at least one face grooved or stepped, with its outer plane only partly filled. Its layers here are equal groups of cations in order of their heights as cut, and one may span two planes. It's so thin that our marks say little about its phase. It lies on another cut of the crystal than the one that breaks the fewest bonds, on which it ended higher or left its phase. Like films may lie on either cut, and a difference between them can be mainly due to that. The bare film that its change counts from lies on another cut of the crystal, so that change includes rearranging the film from one cut to the other. Its cut leaves two unlike faces.", "r²SCAN+rVV10": -442.4, "r²SCAN": -532.6, "PBEsol": -423.2, "LDA": -449.9, "one-shot HSE06": -483.5, "HSE06": -486.5}, {"member": "5 layers", "note": "It was cut through a plane of cations, which left at least one face grooved or stepped, with its outer plane only partly filled. Its layers here are equal groups of cations in order of their heights as cut, and one may span two planes. It lies on another cut of the crystal than the one that breaks the fewest bonds, on which it ended higher or left its phase. Like films may lie on either cut, and a difference between them can be mainly due to that. The bare film that its change counts from lies on another cut of the crystal, so that change includes rearranging the film from one cut to the other. Its cut leaves two unlike faces.", "r²SCAN+rVV10": -260.4, "r²SCAN": -316.1, "PBEsol": -248.4, "LDA": -264.9, "one-shot HSE06": -283.1}, {"member": "8 layers", "note": "It was cut through a plane of cations, which left at least one face grooved or stepped, with its outer plane only partly filled. Its layers here are equal groups of cations in order of their heights as cut, and one may span two planes. It lies on another cut of the crystal than the one that breaks the fewest bonds, on which it ended higher or left its phase. Like films may lie on either cut, and a difference between them can be mainly due to that. The bare film that its change counts from lies on another cut of the crystal, so that change includes rearranging the film from one cut to the other. Its cut leaves two unlike faces.", "r²SCAN+rVV10": -162.6, "r²SCAN": -197.8, "PBEsol": -155.6, "LDA": -165.7, "one-shot HSE06": -177.2}], "agreement": {"margin": 3.0, "all methods": {"on_each_member's_sign": {"agree": 4, "disagree": 0}, "on_each_pair's_order": {"agree": 6, "disagree": 0}}, "r²SCAN against r²SCAN+rVV10": {"on_each_member's_sign": {"agree": 4, "disagree": 0}, "on_each_pair's_order": {"agree": 6, "disagree": 0}, "mean_difference": -65.7, "mean_absolute_difference_as_percent_of_the_mean_size": 18.1, "mean_absolute_difference_in_changes_between_members_as_percent_of_their_mean_size": 13.1}, "PBEsol against r²SCAN+rVV10": {"on_each_member's_sign": {"agree": 4, "disagree": 0}, "on_each_pair's_order": {"agree": 6, "disagree": 0}, "mean_difference": 29.0, "mean_absolute_difference_as_percent_of_the_mean_size": 8.0, "mean_absolute_difference_in_changes_between_members_as_percent_of_their_mean_size": 15.1}, "LDA against r²SCAN+rVV10": {"on_each_member's_sign": {"agree": 4, "disagree": 0}, "on_each_pair's_order": {"agree": 6, "disagree": 0}, "mean_difference": -15.0, "mean_absolute_difference_as_percent_of_the_mean_size": 4.1, "mean_absolute_difference_in_changes_between_members_as_percent_of_their_mean_size": 8.8}, "one-shot HSE06 against r²SCAN+rVV10": {"on_each_member's_sign": {"agree": 4, "disagree": 0}, "on_each_pair's_order": {"agree": 6, "disagree": 0}, "mean_difference": -3.8, "mean_absolute_difference_as_percent_of_the_mean_size": 9.7, "mean_absolute_difference_in_changes_between_members_as_percent_of_their_mean_size": 22.1}, "HSE06 against r²SCAN+rVV10": {"on_each_member's_sign": {"agree": 2, "disagree": 0}, "on_each_pair's_order": {"agree": 1, "disagree": 0}, "mean_difference": 7.55, "mean_absolute_difference_as_percent_of_the_mean_size": 10.0, "mean_absolute_difference_in_changes_between_members_as_percent_of_their_mean_size": 71.4}}}, {"quantity": "the film's gap, in eV", "methods_and_checks": ["Single points, in VASP unless another code is named, on r²SCAN+rVV10 structures that the learned potential PET-MAD searched, at 0 K with static nuclei. One-shot HSE06 is HSE06's energy and levels on r²SCAN+rVV10's orbitals, without self-consistency. The crystals' ionisation energies in HSE06, one-shot or self-consistent, against 9 from photoemission on oxides and GaN: 7% off on average (our mark is 10%), and 3 are too large in size; the changes between them are 71% off (mark 50%), and 24 of 27 go the right way. This missed our marks. A search with twice the effort, from another seed, found a lower form, by over 0.02 J/m², in 3 of 34 films with an ending or moved ions that keep their phase. The largest gain was 0.09 J/m², or 8% of their mean surface energy. The records give the forms so found, but a film with no such start may have missed as much. One-shot gaps are wider than self-consistent ones by 10% in TiO2, 32% in CeO2, and within 5% of them in our other compounds that had both."], "members": [{"member": "2 layers", "note": "A film that we count as having left this phase is 0.16 J/m² lower in r²SCAN+rVV10. Any faces with which it leaves its phase are passed over, so its faces needn't be those that it has at other thicknesses.", "r²SCAN+rVV10": 5.03, "one-shot HSE06": 6.41, "HSE06": 6.3}, {"member": "3 layers", "note": "It was cut through a plane of cations, which left at least one face grooved or stepped, with its outer plane only partly filled. Its layers here are equal groups of cations in order of their heights as cut, and one may span two planes. It's so thin that our marks say little about its phase. It lies on another cut of the crystal than the one that breaks the fewest bonds, on which it ended higher or left its phase. Like films may lie on either cut, and a difference between them can be mainly due to that. The bare film that its change counts from lies on another cut of the crystal, so that change includes rearranging the film from one cut to the other. Its cut leaves two unlike faces.", "r²SCAN+rVV10": 4.97, "one-shot HSE06": 6.24, "HSE06": 6.13}, {"member": "5 layers", "note": "It was cut through a plane of cations, which left at least one face grooved or stepped, with its outer plane only partly filled. Its layers here are equal groups of cations in order of their heights as cut, and one may span two planes. It lies on another cut of the crystal than the one that breaks the fewest bonds, on which it ended higher or left its phase. Like films may lie on either cut, and a difference between them can be mainly due to that. The bare film that its change counts from lies on another cut of the crystal, so that change includes rearranging the film from one cut to the other. Its cut leaves two unlike faces.", "r²SCAN+rVV10": 4.32, "one-shot HSE06": 5.53}, {"member": "8 layers", "note": "It was cut through a plane of cations, which left at least one face grooved or stepped, with its outer plane only partly filled. Its layers here are equal groups of cations in order of their heights as cut, and one may span two planes. It lies on another cut of the crystal than the one that breaks the fewest bonds, on which it ended higher or left its phase. Like films may lie on either cut, and a difference between them can be mainly due to that. The bare film that its change counts from lies on another cut of the crystal, so that change includes rearranging the film from one cut to the other. Its cut leaves two unlike faces.", "r²SCAN+rVV10": 4.29, "one-shot HSE06": 5.48}], "agreement": {"margin": 0.05, "all methods": {"on_each_member's_sign": {"agree": 4, "disagree": 0}, "on_each_pair's_order": {"agree": 5, "disagree": 0, "too_close_to_tell": 1}}, "one-shot HSE06 against r²SCAN+rVV10": {"on_each_member's_sign": {"agree": 4, "disagree": 0}, "on_each_pair's_order": {"agree": 5, "disagree": 0, "too_close_to_tell": 1}, "mean_difference": 1.26, "mean_absolute_difference_as_percent_of_the_mean_size": 27.1, "mean_absolute_difference_in_changes_between_members_as_percent_of_their_mean_size": 22.0}, "HSE06 against r²SCAN+rVV10": {"on_each_member's_sign": {"agree": 2, "disagree": 0}, "on_each_pair's_order": {"agree": 1, "disagree": 0}, "mean_difference": 1.21, "mean_absolute_difference_as_percent_of_the_mean_size": 24.3, "mean_absolute_difference_in_changes_between_members_as_percent_of_their_mean_size": 183.3}}}, {"quantity": "the crystal's ionisation energy through the film's faces, as their mean, in eV", "methods_and_checks": ["Single points, in VASP unless another code is named, on r²SCAN+rVV10 structures that the learned potential PET-MAD searched, at 0 K with static nuclei. One-shot HSE06 is HSE06's energy and levels on r²SCAN+rVV10's orbitals, without self-consistency. The crystals' ionisation energies in HSE06, one-shot or self-consistent, against 9 from photoemission on oxides and GaN: 7% off on average (our mark is 10%), and 3 are too large in size; the changes between them are 71% off (mark 50%), and 24 of 27 go the right way. This missed our marks. A search with twice the effort, from another seed, found a lower form, by over 0.02 J/m², in 3 of 34 films with an ending or moved ions that keep their phase. The largest gain was 0.09 J/m², or 8% of their mean surface energy. The records give the forms so found, but a film with no such start may have missed as much. One-shot gaps are wider than self-consistent ones by 10% in TiO2, 32% in CeO2, and within 5% of them in our other compounds that had both."], "members": [{"member": "2 layers", "note": "A film that we count as having left this phase is 0.16 J/m² lower in r²SCAN+rVV10. Any faces with which it leaves its phase are passed over, so its faces needn't be those that it has at other thicknesses.", "r²SCAN+rVV10": 10.08, "one-shot HSE06": 10.81, "HSE06": 10.96}, {"member": "3 layers", "note": "It was cut through a plane of cations, which left at least one face grooved or stepped, with its outer plane only partly filled. Its layers here are equal groups of cations in order of their heights as cut, and one may span two planes. It's so thin that our marks say little about its phase. It lies on another cut of the crystal than the one that breaks the fewest bonds, on which it ended higher or left its phase. Like films may lie on either cut, and a difference between them can be mainly due to that. The bare film that its change counts from lies on another cut of the crystal, so that change includes rearranging the film from one cut to the other. Its cut leaves two unlike faces.", "r²SCAN+rVV10": 9.07, "one-shot HSE06": 9.8, "HSE06": 9.9}, {"member": "5 layers", "note": "It was cut through a plane of cations, which left at least one face grooved or stepped, with its outer plane only partly filled. Its layers here are equal groups of cations in order of their heights as cut, and one may span two planes. It lies on another cut of the crystal than the one that breaks the fewest bonds, on which it ended higher or left its phase. Like films may lie on either cut, and a difference between them can be mainly due to that. The bare film that its change counts from lies on another cut of the crystal, so that change includes rearranging the film from one cut to the other. Its cut leaves two unlike faces.", "r²SCAN+rVV10": 9.04, "one-shot HSE06": 9.77}, {"member": "8 layers", "note": "It was cut through a plane of cations, which left at least one face grooved or stepped, with its outer plane only partly filled. Its layers here are equal groups of cations in order of their heights as cut, and one may span two planes. It lies on another cut of the crystal than the one that breaks the fewest bonds, on which it ended higher or left its phase. Like films may lie on either cut, and a difference between them can be mainly due to that. The bare film that its change counts from lies on another cut of the crystal, so that change includes rearranging the film from one cut to the other. Its cut leaves two unlike faces.", "r²SCAN+rVV10": 9.03, "one-shot HSE06": 9.76}], "agreement": {"margin": 0.05, "all methods": {"on_each_member's_sign": {"agree": 4, "disagree": 0}, "on_each_pair's_order": {"agree": 3, "disagree": 0, "too_close_to_tell": 3}}, "one-shot HSE06 against r²SCAN+rVV10": {"on_each_member's_sign": {"agree": 4, "disagree": 0}, "on_each_pair's_order": {"agree": 3, "disagree": 0, "too_close_to_tell": 3}, "mean_difference": 0.73, "mean_absolute_difference_as_percent_of_the_mean_size": 7.8, "mean_absolute_difference_in_changes_between_members_as_percent_of_their_mean_size": 0.0}, "HSE06 against r²SCAN+rVV10": {"on_each_member's_sign": {"agree": 2, "disagree": 0}, "on_each_pair's_order": {"agree": 1, "disagree": 0}, "mean_difference": 0.855, "mean_absolute_difference_as_percent_of_the_mean_size": 8.9, "mean_absolute_difference_in_changes_between_members_as_percent_of_their_mean_size": 5.0}}}, {"quantity": "the energy of the change from the bare film, against free HF and H2O at 0 K, in eV for each (O replaced by 2 F)", "methods_and_checks": ["Single points, in VASP unless another code is named, on r²SCAN+rVV10 structures that the learned potential PET-MAD searched, at 0 K with static nuclei. One-shot HSE06 is HSE06's energy and levels on r²SCAN+rVV10's orbitals, without self-consistency. It hasn't been checked against measurements. A search with twice the effort, from another seed, found a lower form, by over 0.02 J/m², in 3 of 34 films with an ending or moved ions that keep their phase. The largest gain was 0.09 J/m², or 8% of their mean surface energy. The records give the forms so found, but a film with no such start may have missed as much."], "members": [{"member": "2 layers", "note": "A film that we count as having left this phase is 0.16 J/m² lower in r²SCAN+rVV10. Any faces with which it leaves its phase are passed over, so its faces needn't be those that it has at other thicknesses.", "r²SCAN+rVV10": -1.808, "r²SCAN": -1.725, "PBEsol": -1.512, "LDA": -1.819, "one-shot HSE06": -1.495, "HSE06": -1.497}, {"member": "3 layers", "note": "It was cut through a plane of cations, which left at least one face grooved or stepped, with its outer plane only partly filled. Its layers here are equal groups of cations in order of their heights as cut, and one may span two planes. It's so thin that our marks say little about its phase. It lies on another cut of the crystal than the one that breaks the fewest bonds, on which it ended higher or left its phase. Like films may lie on either cut, and a difference between them can be mainly due to that. The bare film that its change counts from lies on another cut of the crystal, so that change includes rearranging the film from one cut to the other. Its cut leaves two unlike faces.", "r²SCAN+rVV10": -1.901, "r²SCAN": -1.863, "PBEsol": -1.646, "LDA": -1.869, "one-shot HSE06": -1.703, "HSE06": -1.705}, {"member": "5 layers", "note": "It was cut through a plane of cations, which left at least one face grooved or stepped, with its outer plane only partly filled. Its layers here are equal groups of cations in order of their heights as cut, and one may span two planes. It lies on another cut of the crystal than the one that breaks the fewest bonds, on which it ended higher or left its phase. Like films may lie on either cut, and a difference between them can be mainly due to that. The bare film that its change counts from lies on another cut of the crystal, so that change includes rearranging the film from one cut to the other. Its cut leaves two unlike faces.", "r²SCAN+rVV10": -1.907, "r²SCAN": -1.868, "PBEsol": -1.645, "LDA": -1.869, "one-shot HSE06": -1.697}, {"member": "8 layers", "note": "It was cut through a plane of cations, which left at least one face grooved or stepped, with its outer plane only partly filled. Its layers here are equal groups of cations in order of their heights as cut, and one may span two planes. It lies on another cut of the crystal than the one that breaks the fewest bonds, on which it ended higher or left its phase. Like films may lie on either cut, and a difference between them can be mainly due to that. The bare film that its change counts from lies on another cut of the crystal, so that change includes rearranging the film from one cut to the other. Its cut leaves two unlike faces.", "r²SCAN+rVV10": -1.908, "r²SCAN": -1.868, "PBEsol": -1.646, "LDA": -1.872, "one-shot HSE06": -1.698}], "agreement": {"margin": 0.03, "all methods": {"on_each_member's_sign": {"agree": 4, "disagree": 0}, "on_each_pair's_order": {"agree": 3, "disagree": 0, "too_close_to_tell": 3}}, "r²SCAN against r²SCAN+rVV10": {"on_each_member's_sign": {"agree": 4, "disagree": 0}, "on_each_pair's_order": {"agree": 3, "disagree": 0, "too_close_to_tell": 3}, "mean_difference": 0.05, "mean_absolute_difference_as_percent_of_the_mean_size": 2.7, "mean_absolute_difference_in_changes_between_members_as_percent_of_their_mean_size": 44.4}, "PBEsol against r²SCAN+rVV10": {"on_each_member's_sign": {"agree": 4, "disagree": 0}, "on_each_pair's_order": {"agree": 3, "disagree": 0, "too_close_to_tell": 3}, "mean_difference": 0.269, "mean_absolute_difference_as_percent_of_the_mean_size": 14.3, "mean_absolute_difference_in_changes_between_members_as_percent_of_their_mean_size": 40.2}, "LDA against r²SCAN+rVV10": {"on_each_member's_sign": {"agree": 4, "disagree": 0}, "on_each_pair's_order": {"agree": 3, "disagree": 0, "too_close_to_tell": 3}, "mean_difference": 0.0237, "mean_absolute_difference_as_percent_of_the_mean_size": 1.6, "mean_absolute_difference_in_changes_between_members_as_percent_of_their_mean_size": 49.3}, "one-shot HSE06 against r²SCAN+rVV10": {"on_each_member's_sign": {"agree": 4, "disagree": 0}, "on_each_pair's_order": {"agree": 3, "disagree": 0, "too_close_to_tell": 3}, "mean_difference": 0.233, "mean_absolute_difference_as_percent_of_the_mean_size": 12.4, "mean_absolute_difference_in_changes_between_members_as_percent_of_their_mean_size": 112.7}, "HSE06 against r²SCAN+rVV10": {"on_each_member's_sign": {"agree": 2, "disagree": 0}, "on_each_pair's_order": {"agree": 1, "disagree": 0}, "mean_difference": 0.253, "mean_absolute_difference_as_percent_of_the_mean_size": 13.7, "mean_absolute_difference_in_changes_between_members_as_percent_of_their_mean_size": 123.7}}}, {"quantity": "the mean surface stress, in N/m", "methods_and_checks": ["Single points, in VASP unless another code is named, on r²SCAN+rVV10 structures that the learned potential PET-MAD searched, at 0 K with static nuclei. One-shot HSE06 is HSE06's energy and levels on r²SCAN+rVV10's orbitals, without self-consistency. It hasn't been checked against measurements. A search with twice the effort, from another seed, found a lower form, by over 0.02 J/m², in 3 of 34 films with an ending or moved ions that keep their phase. The largest gain was 0.09 J/m², or 8% of their mean surface energy. The records give the forms so found, but a film with no such start may have missed as much."], "members": [{"member": "2 layers", "note": "A film that we count as having left this phase is 0.16 J/m² lower in r²SCAN+rVV10. Any faces with which it leaves its phase are passed over, so its faces needn't be those that it has at other thicknesses.", "r²SCAN+rVV10": -0.64}, {"member": "3 layers", "note": "It was cut through a plane of cations, which left at least one face grooved or stepped, with its outer plane only partly filled. Its layers here are equal groups of cations in order of their heights as cut, and one may span two planes. It's so thin that our marks say little about its phase. It lies on another cut of the crystal than the one that breaks the fewest bonds, on which it ended higher or left its phase. Like films may lie on either cut, and a difference between them can be mainly due to that. The bare film that its change counts from lies on another cut of the crystal, so that change includes rearranging the film from one cut to the other. Its cut leaves two unlike faces.", "r²SCAN+rVV10": 0.03}, {"member": "5 layers", "note": "It was cut through a plane of cations, which left at least one face grooved or stepped, with its outer plane only partly filled. Its layers here are equal groups of cations in order of their heights as cut, and one may span two planes. It lies on another cut of the crystal than the one that breaks the fewest bonds, on which it ended higher or left its phase. Like films may lie on either cut, and a difference between them can be mainly due to that. The bare film that its change counts from lies on another cut of the crystal, so that change includes rearranging the film from one cut to the other. Its cut leaves two unlike faces.", "r²SCAN+rVV10": 1.37}, {"member": "8 layers", "note": "It was cut through a plane of cations, which left at least one face grooved or stepped, with its outer plane only partly filled. Its layers here are equal groups of cations in order of their heights as cut, and one may span two planes. It lies on another cut of the crystal than the one that breaks the fewest bonds, on which it ended higher or left its phase. Like films may lie on either cut, and a difference between them can be mainly due to that. The bare film that its change counts from lies on another cut of the crystal, so that change includes rearranging the film from one cut to the other. Its cut leaves two unlike faces.", "r²SCAN+rVV10": 1.4}]}]}